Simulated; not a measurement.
{"formula": "NiPtCuAl", "space_group": "F-43m", "property": "magnetic moments under pressure", "method": {"name": "r²SCAN, from cells of slightly less and more volume with the shape and atoms relaxed, at 0 K", "program": "dft", "known_error": "In our tests of r²SCAN on three strongly magnetic metals, the net moment's fall with pressure was within 12% of the measured one in two of them, but three times too small in YFe₂, and in 29 crystals whose d ln m/d ln V was 1 or more, another meta-GGA found no magnetic order in half, and typically differed by a factor of two in the rest."}, "notes": ["The values leave out spin–orbit coupling."], "caution": "Some of these results are doubtful; see the notes after them.", "structure": {"cell": {"a": 5.869}, "sites": [["Ni", "4a", 0, 0, 0], ["Pt", "4b", 0.5, 0.5, 0.5], ["Cu", "4c", 0.25, 0.25, 0.25], ["Al", "4d", 0.75, 0.75, 0.75]], "relaxed_in": "r²SCAN", "starting_structure": "a calculated one from the Open Quantum Materials Database"}, "values": {"log_moment_slope_with_log_volume": 10.2, "hydrostatic_bulk_modulus_GPa": 196}, "ground_state": {"method": "r²SCAN", "program": "dft", "energy_above_hull_meV_per_atom": 33, "magnetic_order": "ferromagnetic", "kind_of_order_is_decided_in_this_method": false}, "notes_on_the_results": {"notes": ["With 2% less and more volume (steps of 0.02 in ln V), and the shape and atoms relaxed, in the same magnetic order, the pressure changes by +4.11 and −3.73 GPa, which is a bulk modulus of 196 GPa.", "The integral of the spin density's size, which is 0.07 μB per atom, changes by −19.35% when squeezed and by +21.60% when stretched, so d ln m/d ln V is 10.24. The net moment changes by −0.039 and +0.043 μB per formula unit.", "In this method a strain lowers the structure's energy, so it is mechanically unstable, and these results are for it with its symmetry kept.", "The remaining notes are on the crystal's structure and ground state.", "The magnetic order is undecided, since the lowest states are too close to rank with confidence. DFT often gives a metal weak moments that the real one lacks, so this one's may not be real."]}, "run_times": {"this_property": ["r²SCAN relaxation in a fixed cell, 3 runs (4 atoms, 16×16×16 k-mesh, spin-polarised, 1 step): 8 to 9 s each on 16 vCPUs, summing to 26 s."]}}